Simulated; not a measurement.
{"formula": "CaSnSiS4", "space_group": "P2_1/m", "property": "lattice thermal conductivity", "of": {"temperature_K": 300}, "method": {"name": "harmonic phonons by finite displacements in r²SCAN+rVV10", "program": "Our DFT code for the forces and phonopy 4.13 for the interpolation, with our own scripts for the force constants and sums", "known_error": "In our tests of r²SCAN, 11 of 136 crystals with a measured structure had an imaginary mode, and in 7 crystals whose lowest mode was at 20i to 73i cm⁻¹, VASP's lay within 9 cm⁻¹ of it."}, "notes": ["Wavevectors q are in the reciprocal axes of the conventional cell.", "The values leave out spin–orbit coupling.", "The remaining notes are on the crystal's structure and ground state.", "The gap in r²SCAN+rVV10 is typically 20 to 30% too narrow, by our tests."], "caution": "Some of these results are doubtful; see the notes after them.", "structure": {"cell": {"a": 6.584, "b": 6.489, "c": 7.875, "beta": 107.93}, "sites": [["Ca", "2e", 0.2401, 0.25, 0.068], ["Sn", "2e", 0.2404, 0.25, 0.5967], ["Si", "2e", 0.7642, 0.25, 0.1938], ["S", "2e", 0.5883, 0.25, 0.3727], ["S", "2e", 0.589, 0.25, 0.9178], ["S", "4f", 0.0176, 0.0027, 0.7567]], "relaxed_in": "r²SCAN+rVV10", "starting_structure": "a calculated one from the Alexandria database"}, "values": {"conductivity_W_per_m_K": null}, "ground_state": {"method": "r²SCAN+rVV10", "program": "our DFT code", "energy_above_hull_meV_per_atom": 55, "magnetic_order": "none"}, "notes_on_the_results": {"notes": ["No conductivity was calculated, since the Boltzmann equation needs every phonon to be real.", "There are imaginary modes at 4 of the 8 wavevectors that were calculated. The lowest calculated mode is 74i cm⁻¹ at q = (0, 0, 1/2). It has 52% of its kinetic energy on Sn and 40% on S, and moves the atoms mostly along b. S moves furthest. So the crystal would distort at 0 K, unless zero-point motion prevents it. Heat can make such a structure stable, which harmonic phonons can't show."]}, "run_times": {"this_property": ["Our DFT code, r²SCAN+rVV10 single point, 110 runs: from 8 s (14 atoms, 96 k-points) to 36 s (28 atoms, 48 k-points) on 16 vCPUs, summing to 35 min.", "Our DFT code, r²SCAN DFPT permittivity and Born charges with their ground state (14 atoms, 60 k-points, further k-points of its own for the field's response): 25 s on 16 vCPUs (Intel Xeon).", "phonopy, phonon spectrum and thermal properties from given force constants (14 atoms): 4 s on 4 vCPUs (AMD EPYC).", "phonopy, phonon density of states from given force constants (14 atoms): 2 s on 4 vCPUs (AMD EPYC).", "Together these used 9.4 vCPU-hours."]}}